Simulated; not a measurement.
{"formula": "Li12Mo5O17", "space_group": "P-1", "property": "band gap and magnetic moments under pressure", "method": {"name": "r²SCAN+U (U = 2.7 eV on Mo), from cells of slightly less and more volume with the shape and atoms relaxed, at 0 K", "program": "dft", "known_error": "In our tests of r²SCAN on nine mostly stiff crystals without moments, the gap's dE/d ln V was on average 1.0 eV from the measured one and its dE/dP 7 meV per GPa, though a soft crystal's error per GPa can be many times that, and those tests say nothing of a magnet's slopes."}, "notes": ["The remaining notes are on the crystal's structure and ground state.", "The gap in r²SCAN+U may be too narrow, but a U on Mo or W can also open a gap in a crystal that is really a metal.", "r²SCAN+U can choose the wrong magnetic order, or give one to a crystal that really has none."], "caution": "The crystal's structure or ground state is in some doubt; see the notes after the results.", "values": {"gap_slope_with_pressure_meV_per_GPa": -26.8, "gap_slope_with_log_volume_eV": 2.67, "least_direct_gap_slope_with_log_volume_eV": 2.66, "log_moment_slope_with_log_volume": 0.41, "hydrostatic_bulk_modulus_GPa": 99.6}, "structure": {"cell": {"a": 6.544, "b": 9.037, "c": 11.516, "alpha": 100.88, "beta": 96.71, "gamma": 107.34}, "sites": [["Li", "2i", 0.0178, 0.1639, 0.0725], ["Li", "2i", 0.0481, 0.6655, 0.5785], ["Li", "2i", 0.0941, 0.4768, 0.2135], ["Li", "2i", 0.1066, 0.9797, 0.7267], ["Li", "2i", 0.1675, 0.8064, 0.3717], ["Li", "2i", 0.2035, 0.6316, 0.0121], ["Li", "2i", 0.2947, 0.7734, 0.8216], ["Li", "2i", 0.3488, 0.6047, 0.4444], ["Li", "2i", 0.3813, 0.0991, 0.9618], ["Li", "2i", 0.4267, 0.9184, 0.5972], ["Li", "2i", 0.4326, 0.4181, 0.106], ["Li", "2i", 0.4702, 0.7311, 0.2519], ["Mo", "2i", 0.1663, 0.3174, 0.8795], ["Mo", "2i", 0.223, 0.1323, 0.5176], ["Mo", "2i", 0.2516, 0.4561, 0.6585], ["Mo", "2i", 0.2833, 0.9552, 0.1596], ["Mo", "2i", 0.3085, 0.2762, 0.3033], ["O", "2i", 0.0073, 0.2453, 0.2487], ["O", "2i", 0.0407, 0.0834, 0.8902], ["O", "2i", 0.0457, 0.5755, 0.3953], ["O", "2i", 0.1133, 0.9123, 0.5419], ["O", "2i", 0.1256, 0.3962, 0.0356], ["O", "2i", 0.1591, 0.7312, 0.1856], ["O", "2i", 0.193, 0.2346, 0.6946], ["O", "2i", 0.2265, 0.5304, 0.8394], ["O", "2i", 0.2373, 0.0423, 0.3367], ["O", "2i", 0.2795, 0.356, 0.4789], ["O", "2i", 0.2935, 0.8745, 0.9957], ["O", "2i", 0.3468, 0.182, 0.1356], ["O", "2i", 0.3619, 0.6797, 0.6358], ["O", "2i", 0.4153, 0.507, 0.2802], ["O", "2i", 0.4371, 0.0167, 0.78], ["O", "2i", 0.4458, 0.3279, 0.9203], ["O", "2i", 0.4789, 0.8343, 0.4289]], "relaxed_in": "r²SCAN+U (U = 2.7 eV on Mo)", "starting_structure": "a calculated one from the Materials Project"}, "ground_state": {"method": "r²SCAN+U", "program": "dft", "energy_above_hull_meV_per_atom": 28, "band_gap_eV": 1.24, "magnetic_order": "ferrimagnetic", "kind_of_order_is_decided_in_this_method": false}, "notes_on_the_results": {"notes": ["With 2% less and more volume (steps of 0.02 in ln V), and the shape and atoms relaxed, in the same magnetic order, the pressure changes by +2.11 and −1.87 GPa, which is a bulk modulus of 99.6 GPa. Each 1% of volume changes a by 0.24%, b by 0.53% and c by 0.26%, and the angles too.", "The r²SCAN+U gap changes by −53 meV when squeezed and by +54 meV when stretched, so dE/d ln V is 2.67 eV and dE/dP is −26.8 meV per GPa.", "The gap stays direct, so the least direct gap has nearly the same slope.", "The integral of the spin density's size, which is 0.24 μB per atom, changes by −0.90% when squeezed and by +0.76% when stretched, so d ln m/d ln V is 0.41. The net moment doesn't change.", "The remaining notes are on the crystal's structure and ground state.", "The magnetic order is undecided, since the lowest states are too close to rank with confidence.", "The gap depends on the order: in r²SCAN+U and on the same k-points, another state, with opposed spins and no net moment, has a gap that is 0.09 eV wider.", "In its magnetic order, a distortion shifts atoms by up to 0.02 Å, which is averaged out in the structure that is given.", "A U works against bonds between atoms of Mo or W, and favours moments in their place. In this crystal, atoms of Mo or W have moments, and their polyhedra share edges or faces. Not all such neighbours really bond. But if these do, their moments, their couplings and the gap may be false, and a form with shorter bonds may be more stable. An oxide may also seem much more stable than it is: of 36 with such moments, the U lowered the energy above the hull in 28, and by over 100 meV per atom in 11."]}, "run_times": {"this_property": ["r²SCAN+U relaxation in a fixed cell, 11 runs (68 atoms, 72 k-points, spin-polarised): from 4.0 min (4 steps) to 37 min (9 steps) on 16 vCPUs, summing to 2.9 h.", "r²SCAN+U single point with band energies, 3 runs (68 atoms, 72 k-points, bands at 44 k-points, spin-polarised): 2.8 to 5.5 min each on 16 vCPUs (Intel Xeon), summing to 13 min.", "Together these used 50 vCPU-hours."]}}